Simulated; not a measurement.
{"formula": "SrZn2Sb2", "space_group": "P-3m1", "property": "point defect", "of": {"defect": "Sb on Zn's site"}, "method": {"name": "HSE06 supercell at one k-point, with the atoms held where r²SCAN+rVV10 left them after a search in PBEsol, and corrected for its size", "program": "VASP 6.6.1, with our DFT code for the band gap and the permittivities, and pydefect 0.10.1 for the correction", "known_error": "This sort of defect wasn't checked systematically, but donors' levels deeper than 0.1 eV were 0.3 eV from measured ones on average, and anion vacancies' 0.5 eV; those tests had no host whose gap r²SCAN closes."}, "notes": ["Charges from +3 to +1 were calculated, in a supercell of 50 atoms whose images lie 10.9 Å apart. There, at one mean-value k-point, away from Γ, VASP relaxed ten defect structures with PBEsol, and then, with r²SCAN+rVV10, the best at each charge that the defect held. A relaxation stops, often at its first step in the second functional, once it is predicted to gain under 4 meV more in the first or 8 meV in the second, and that gain is counted. One that runs out of steps may have up to 50 meV left. The size correction (after Kumagai and Oba) uses a static permittivity of 18 to 21 by axis, from our DFT code's perturbation theory with r²SCAN. That functional gives this crystal next to no gap, so the permittivity is a rough one, from a coarse k-mesh that avoids the points of high symmetry.", "Only the nearest neighbours are listed, so longer bonds may be left out."], "caution": "Some of these results are doubtful; see the notes after them.", "structure": {"cell": {"a": 4.486, "c": 7.684}, "sites": [["Sr", "1a", 0, 0, 0], ["Zn", "2d", "1/3", "2/3", 0.3669], ["Sb", "2d", "1/3", "2/3", 0.729]], "relaxed_in": "r²SCAN+rVV10", "starting_structure": "a measured one from the Crystallography Open Database"}, "values": {"host_band_gap_eV": 0.38, "stable_charges": [1, 0], "further_charges_may_be_stable": true, "transition_levels": [{"charges": "+1/0", "above_valence_band_eV": null, "below_conduction_band_eV": null}]}, "ground_state": {"method": "r²SCAN+rVV10", "program": "our DFT code", "energy_above_hull_meV_per_atom": 0, "magnetic_order": "none"}, "notes_on_the_results": {"notes": ["VASP then ran HSE06 on one of the defect's structures and on the perfect cell, with the atoms held. Those are the states that were stable in r²SCAN or might become so, and the hybrid hasn't tested any other charge. The valence-band top is the perfect cell's highest level, moved by r²SCAN's step from its k-point to the true top, and the gap of 0.4 eV is HSE06's by our DFT code. Spin–orbit coupling is left out, and may narrow that gap by up to a few tenths of an eV.", "As the Fermi level rises through the gap, the defect's charge goes from +1 to 0. (+1/0) isn't settled: at a charge of 0, not every starting structure settled in the search for a distortion that traps its electron. It isn't known whether the defect can turn negative.", "Counting from the valence-band top, the study from r²SCAN+rVV10's energies, in the same gap, has (+1/0) not settled.", "At a charge of +1, it has 4 Sb at 2.90 Å and 3 Zn at 3.37 to 3.43 Å, where Zn had 4 Sb at 2.69 to 2.78 Å and 3 Zn at 3.30 Å.", "In r²SCAN+rVV10 the crystal's bands meet or nearly do, so its step to the valence-band top is rough.", "The remaining notes are on the crystal's structure and ground state.", "Learned potentials relaxed some other structures of this formula and put them higher, and DFT didn't calculate them, so one may still be lower.", "The ground state's bands, in r²SCAN+rVV10, touch or overlap only slightly, and that functional can close a real gap."]}, "run_times": {"this_property": ["Our DFT code, r²SCAN single point, 2 runs (5 atoms): 6 s (75 k-points) and 9 s (847 k-points) on 4 vCPUs (AMD EPYC).", "Our DFT code, r²SCAN single point with band energies, 2 runs (5 atoms, 375 k-points): 7 s (bands at 9 k-points) and 15 s (bands at 203 k-points) on 4 vCPUs (AMD EPYC).", "Our DFT code, r²SCAN single point with band energies (5 atoms, 375 k-points, bands at 679 k-points): 8 s on 16 vCPUs (AMD EPYC).", "Our DFT code, HSE06 single point with band energies, 4 runs (5 atoms, 144 k-points): from 32 s (bands at 1 k-point) to 52 s (bands at 4 k-points) on 16 vCPUs (AMD EPYC), summing to 3.0 min.", "Our DFT code, r²SCAN single point with band energies (5 atoms, 196 k-points, bands at 4 k-points): 6 s on 4 vCPUs (AMD EPYC).", "Our DFT code, r²SCAN DFPT permittivity and Born charges with their ground state (5 atoms, 75 k-points): 2.4 min on 4 vCPUs (AMD EPYC).", "Our DFT code, r²SCAN DFPT Γ-point phonons with their ground state (5 atoms, 75 k-points): 4.7 min on 4 vCPUs (AMD EPYC).", "pydefect, finite-size charge corrections, 12 runs: 2 to 3 s each on 4 vCPUs (AMD EPYC), summing to 25 s.", "Its runs, timed or not, include those on the perfect crystal, and the semilocal search for the defect's structures."]}}